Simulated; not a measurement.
{"formula": "Pt3Ge", "space_group": "C2/m", "property": "plasma frequency and Fermi velocity", "method": {"name": "r²SCAN", "program": "The DFT code and BoltzTraP2 26.3.1", "known_error": "In our tests on 28 metals, its plasma frequencies missed the measured ones by 13% in the median and were mostly too high, most of all in the magnets Fe and FeSn, at 1.7 and 2.6 times the measured."}, "notes": ["BoltzTraP2 interpolated the bands from 9827 irreducible k-points. The sums over the Fermi surface are at 300 K, without spin–orbit coupling. The plasma frequency is Drude's, unscreened. All electrons are taken to have one mean free path λ, which isn't calculated. Correlations that make electrons heavier are left out."], "values": {"plasma_frequency_eV": 1.76, "rms_fermi_velocity_1e5_m_per_s": 3.25, "resistivity_times_mean_free_path_1e-16_ohm_m2": 55.4, "lowest_plasma_frequency_eV": 1.58, "highest_plasma_frequency_eV": 1.95, "resistivity_times_mean_free_path_along_best_axis_1e-16_ohm_m2": 47.0, "resistivity_times_mean_free_path_along_worst_axis_1e-16_ohm_m2": 63.9}, "structure": {"cell": {"a": 7.864, "b": 7.893, "c": 5.478, "beta": 133.67}, "sites": [["Pt", "4g", 0, 0.1946, 0], ["Pt", "4h", 0, 0.2675, 0.5], ["Pt", "4i", 0.2789, 0, 0.6147], ["Ge", "4i", 0.2775, 0, 0.0572]], "relaxed_in": "r²SCAN", "starting_structure": "a calculated one from the Alexandria database"}, "ground_state": {"method": "r²SCAN", "program": "dft", "energy_above_hull_meV_per_atom": 3, "magnetic_order": "none"}, "notes_on_the_results": {"notes": ["The plasma frequency is 1.95 eV at 22° from c, 1.74 along b and 1.58 at 22° from the normal to the bc plane, with a root mean square of 1.76.", "The resistivity times λ is 47.0 × 10⁻¹⁶ Ω m² at 21° from c, 58.2 along b and 63.9 at 21° from the normal to the bc plane, with a harmonic mean of 55.4.", "The remaining notes are on the crystal's structure and ground state.", "Spin–orbit coupling takes the ground state's density of states at the Fermi level from 0.18 to 0.13 per eV per atom."]}, "run_times": {"this_property": ["r²SCAN single point with band energies, 17 runs (8 atoms, 7×7×7 k-mesh): from 8 s (bands at 168 k-points) to 27 s (bands at 1,404 k-points) on 16 vCPUs (AMD EPYC), summing to 5.0 min.", "BoltzTraP2, band interpolation and Boltzmann transport, 3 runs (8 atoms): from 3 s (4 bands, 168 irreducible k-points) to 6 s (5 bands, 1,233 irreducible k-points) on 4 vCPUs (AMD EPYC), summing to 13 s.", "BoltzTraP2, band interpolation and Boltzmann transport, 2 runs (8 atoms, 5 bands): 82 s (3,457 irreducible k-points) and 3.9 min (9,827 irreducible k-points) on 32 vCPUs.", "Together these used 4.2 vCPU-hours."]}}